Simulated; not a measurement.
{"series": "Mo adatoms on faces of Ta", "what_changes": "the face", "about": "These values are gathered from the members' own records, and the series may have further members that aren't given here. A pair of members is compared in the methods that have both. The methods disagree on it if two put it in opposite orders, each by more than any stated margin, and it's otherwise too close to tell if one is within that margin. Signs are counted likewise. A percentage is null where the mean size is within the margin. Agreement between methods doesn't show that they're right.", "quantities": [{"quantity": "barrier for hopping, in the easiest direction, in eV", "methods_and_checks": ["Plane-wave PAW in the DFT code. Sites and paths were searched on a learned potential that was corrected to each member's first method, and were converged in every semilocal one, while any hybrid's values are single points. A barrier for hopping is the highest saddle on the lowest route that was found from the adatom's lowest site to a copy of it, less that site's energy. On flat faces, mostly of metals, r²SCAN+rVV10's barriers have a median error of 26% against 87 measurements, which misses our mark of 20%."], "members": [{"member": "Ta(100)", "r²SCAN+rVV10": 1.319, "PBEsol": 1.402, "RPBE": 1.381}, {"member": "Ta(110)", "r²SCAN+rVV10": 0.618, "PBEsol": 0.62, "RPBE": 0.611}], "agreement": {"margin": 0.02, "all methods": {"on_each_member's_sign": {"agree": 2, "disagree": 0}, "on_each_pair's_order": {"agree": 1, "disagree": 0}}, "PBEsol against r²SCAN+rVV10": {"on_each_member's_sign": {"agree": 2, "disagree": 0}, "on_each_pair's_order": {"agree": 1, "disagree": 0}, "mean_difference": 0.0425, "mean_absolute_difference_as_percent_of_the_mean_size": 4.4, "mean_absolute_difference_in_changes_between_members_as_percent_of_their_mean_size": 11.6}, "RPBE against r²SCAN+rVV10": {"on_each_member's_sign": {"agree": 2, "disagree": 0}, "on_each_pair's_order": {"agree": 1, "disagree": 0}, "mean_difference": 0.0275, "mean_absolute_difference_as_percent_of_the_mean_size": 3.6, "mean_absolute_difference_in_changes_between_members_as_percent_of_their_mean_size": 9.8}}}, {"quantity": "adsorption energy, in eV", "methods_and_checks": ["Plane-wave PAW in the DFT code. Sites and paths were searched on a learned potential that was corrected to each member's first method, and were converged in every semilocal one, while any hybrid's values are single points. An adsorption energy is from the clean slab and the free atom, and is negative where the atom binds. Against 26 measured adsorption energies of metal atoms, nearly all on metals, r²SCAN+rVV10's median error is 26% (0.53 eV; always guessing the measured median gives 15%), and it binds too strongly in 21. That misses our mark of 10%."], "members": [{"member": "Ta(100)", "r²SCAN+rVV10": -5.683, "PBEsol": -6.86, "RPBE": -5.508}, {"member": "Ta(110)", "r²SCAN+rVV10": -4.874, "PBEsol": -5.882, "RPBE": -4.724}], "agreement": {"margin": 0.02, "all methods": {"on_each_member's_sign": {"agree": 2, "disagree": 0}, "on_each_pair's_order": {"agree": 1, "disagree": 0}}, "PBEsol against r²SCAN+rVV10": {"on_each_member's_sign": {"agree": 2, "disagree": 0}, "on_each_pair's_order": {"agree": 1, "disagree": 0}, "mean_difference": -1.09, "mean_absolute_difference_as_percent_of_the_mean_size": 20.7, "mean_absolute_difference_in_changes_between_members_as_percent_of_their_mean_size": 20.9}, "RPBE against r²SCAN+rVV10": {"on_each_member's_sign": {"agree": 2, "disagree": 0}, "on_each_pair's_order": {"agree": 1, "disagree": 0}, "mean_difference": 0.162, "mean_absolute_difference_as_percent_of_the_mean_size": 3.1, "mean_absolute_difference_in_changes_between_members_as_percent_of_their_mean_size": 3.1}}}]}